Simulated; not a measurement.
{"formula": "Ti3AuC", "space_group": "Pm-3m", "property": "plasma frequency and Fermi velocity", "method": {"name": "r²SCAN", "program": "The DFT code and BoltzTraP2 26.3.1", "known_error": "In our tests on 28 metals, its plasma frequencies missed the measured ones by 13% in the median and were mostly too high, most of all in the magnets Fe and FeSn, at 1.7 and 2.6 times the measured."}, "notes": ["BoltzTraP2 interpolated the bands from 110 irreducible k-points. The sums over the Fermi surface are at 300 K, without spin–orbit coupling. The plasma frequency is Drude's, unscreened. All electrons are taken to have one mean free path λ, which isn't calculated. Correlations that make electrons heavier are left out."], "structure": {"cell": {"a": 4.163}, "sites": [["Ti", "3c", 0, 0.5, 0.5], ["Au", "1a", 0, 0, 0], ["C", "1b", 0.5, 0.5, 0.5]], "relaxed_in": "r²SCAN", "starting_structure": "a calculated one from the Alexandria database"}, "values": {"plasma_frequency_eV": 2.84, "rms_fermi_velocity_1e5_m_per_s": 3.47, "resistivity_times_mean_free_path_1e-16_ohm_m2": 21.7}, "ground_state": {"method": "r²SCAN", "program": "dft", "energy_above_hull_meV_per_atom": 0, "magnetic_order": "none"}, "notes_on_the_results": {"notes": ["On their own k-mesh, these sums have 0.37 states per eV and atom at the Fermi level."]}, "run_times": {"this_property": ["r²SCAN single point with band energies, 3 runs (5 atoms, 686 k-points): from 10 s (bands at 56 k-points) to 12 s (bands at 320 k-points) on 4 vCPUs (AMD EPYC), summing to 32 s.", "BoltzTraP2, band interpolation and Boltzmann transport, 2 runs (5 atoms): 3 s (4 bands, 56 irreducible k-points) and 3 s (3 bands, 110 irreducible k-points) on 4 vCPUs (Intel Xeon).", "Together these used 2.5 vCPU-minutes."]}}